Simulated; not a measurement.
{"formula": "GdHCl", "space_group": "R-3m", "property": "magnetic ground state among collinear orders", "method": {"name": "r²SCAN+rVV10", "program": "dft", "known_error": "On compounds whose moments are Gd's in our tests, it told rightly whether a magnet has a net moment or is an antiferromagnet in 74 of 88, and gave a net moment to 14 of the 68 antiferromagnets. Its competing phases and elements may have used any of our builds. Put on one zero, their energies agreed within 0.13 meV per atom in nine of ten, but about one magnetic run in fifty ended in another state."}, "notes": ["The moments are spins alone, and a site's is that within a sphere whose radius is about 0.4 of its atom's shortest bond.", "Without a U, r²SCAN+rVV10 can turn an insulating oxide or halide with moments into a metal."], "caution": "Some of these results are doubtful; see the notes after them.", "structure": {"cell": {"a": 3.802, "c": 27.379}, "sites": [["Gd", "6c", 0, 0, 0.1157], ["H", "6c", 0, 0, 0.1972], ["Cl", "6c", 0, 0, 0.3869]], "relaxed_in": "r²SCAN+rVV10", "starting_structure": "a calculated one from the Open Quantum Materials Database"}, "values": {"magnetic_order": "antiferromagnetic", "kind_of_order_is_decided_in_this_method": true, "net_moment_μB_per_formula_unit": 0.0, "site_moments_μB": {"Gd": [6.9, -6.9]}, "list_of_orders": [{"order": "the ground state's order (spins opposed in all of the Gd–Gd pairs at 3.55 Å and all at 6.32 Å)", "energy_meV_per_magnetic_atom": -26}, {"order": "spins opposed in all of the Gd–Gd pairs at 3.55 Å and none at 6.32 Å", "energy_meV_per_magnetic_atom": -25}, {"order": "spins opposed in 2/3 of the Gd–Gd pairs at 3.55 Å and none at 6.32 Å", "energy_meV_per_magnetic_atom": -20}, {"order": "spins opposed in 2/3 of the Gd–Gd pairs at 3.55 Å and all at 6.32 Å", "energy_meV_per_magnetic_atom": -20}, {"order": "parallel spins", "energy_meV_per_magnetic_atom": 0}]}, "ground_state": {"method": "r²SCAN+rVV10", "program": "dft", "energy_above_hull_meV_per_atom": 0}, "notes_on_the_results": {"notes": ["By their coarse meshes of k-points, the list's energies can be several meV off.", "Spins are opposed in all of the Gd–Gd pairs at 3.55 Å and in none at 3.80 Å. The spins form alternating (001) layers, 2.8 to 6.3 Å apart.", "This is the lowest state found from eight collinear starts. The list's distances and energies, per Gd, are from rougher runs with fewer k-points, on the structure relaxed from parallel spins. With the two compared states relaxed and with the full k-points, this state lies 25 meV per Gd below parallel spins. The list leaves out further states, from −10.3 up.", "r²SCAN+rVV10 can choose the wrong magnetic order in a metal."]}}